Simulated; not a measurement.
{"formula": "BaBr2", "space_group": "Pnma", "property": "the gap and the moments in a hybrid functional", "method": {"name": "a hybrid functional, starting from the crystal as relaxed in r²SCAN+rVV10", "program": "dft", "settings": {"hybrid": "B3LYP"}, "run_in": "B3LYP", "as_run": ["The DFT code calculated the crystal as relaxed in r²SCAN+rVV10, with no atom moved, in B3LYP, which has 20% exact exchange at every range, with parameters fitted to molecules."], "in_general": "Bands and any moments are made self-consistent in the hybrid from the ground state's magnetic order, with atoms held and without spin–orbit coupling. The less a crystal screens, the more exact exchange it needs. In our tests against 125 nonmagnetic solids' measured gaps, HSE06 was mostly nearer where PBE0 gave under 5 eV, which averaged 0.5 too wide. PBE0 was nearer above. Beyond 6.5 eV both fell short. The DFT code gives the levels and the moments, and our own scripts find the band edges among them."}, "notes": ["The DFT code calculated the crystal as relaxed in r²SCAN+rVV10, with no atom moved, in B3LYP, which has 20% exact exchange at every range, with parameters fitted to molecules."], "values": {"band_gap_by_B3LYP_in_eV": 5.77}, "structure": {"cell": {"a": 8.232, "b": 4.932, "c": 9.921}, "sites": [["Ba", "4c", 0.2487, 0.25, 0.1199], ["Br", "4c", 0.0292, 0.25, 0.8294], ["Br", "4c", 0.1438, 0.25, 0.4312]], "relaxed_in": "r²SCAN+rVV10", "starting_structure": "a measured one from the Crystallography Open Database"}, "notes_on_the_results": {"notes": ["Band gap (B3LYP): 5.77 eV, direct, at Γ. r²SCAN+rVV10's own gap is 4.66 eV, and direct."]}, "run_times": {"this_calculation": ["B3LYP single point with band energies (12 atoms, 16 k-points, bands at 5 k-points): 1.8 min on 16 vCPUs (Intel Xeon)."]}}